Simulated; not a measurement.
{"formula": "TlNi2Se2", "space_group": "I4/mmm", "property": "plasma frequency and Fermi velocity", "method": {"name": "r²SCAN", "program": "The DFT code and BoltzTraP2 26.3.1", "known_error": "In our tests on 28 metals, its plasma frequencies missed the measured ones by 13% in the median and were mostly too high, most of all in the magnets Fe and FeSn, at 1.7 and 2.6 times the measured."}, "notes": ["BoltzTraP2 interpolated the bands from 670 irreducible k-points. The sums over the Fermi surface are at 300 K, without spin–orbit coupling. The plasma frequency is Drude's, unscreened. All electrons are taken to have one mean free path λ, which isn't calculated. Correlations that make electrons heavier are left out.", "These are the figures of the magnetic order that is given, and can change much with that order.", "The remaining notes are on the crystal's structure and ground state.", "r²SCAN can give a metal moments that are too large, or that the real one lacks, and can choose the wrong order."], "caution": "The crystal's structure or ground state is in some doubt; see the notes after the results.", "values": {"plasma_frequency_eV": 2.64, "rms_fermi_velocity_1e5_m_per_s": 3.3, "resistivity_times_mean_free_path_1e-16_ohm_m2": 24.5, "lowest_plasma_frequency_eV": 1.84, "highest_plasma_frequency_eV": 2.96, "resistivity_times_mean_free_path_along_best_axis_1e-16_ohm_m2": 20.0, "resistivity_times_mean_free_path_along_worst_axis_1e-16_ohm_m2": 45.0}, "measured": ["The measured plasma energy is about 4.51 eV, in the basal plane, with narrow and broad Drude terms together, at 300 K, by optical reflectance, on a single crystal (Wang et al., arXiv:1507.01690, 2015).", "Measured: plasma energy 4.51 eV (single crystal, in the basal plane, 300 K, reflectance)."], "structure": {"cell": {"a": 3.721, "c": 14.603}, "sites": [["Tl", "2a", 0, 0, 0], ["Ni", "4d", 0, 0.5, 0.25], ["Se", "4e", 0, 0, 0.3517]], "relaxed_in": "r²SCAN", "starting_structure": "a measured one from the Crystallography Open Database"}, "ground_state": {"method": "r²SCAN", "program": "dft", "energy_above_hull_meV_per_atom": 39, "magnetic_order": "antiferromagnetic"}, "notes_on_the_results": {"notes": ["The plasma frequency is 2.96 eV in the ab plane and 1.84 along c, with a root mean square of 2.64. On their own k-mesh, these sums have 0.49 states per eV and atom at the Fermi level.", "The resistivity times λ is 20.0 × 10⁻¹⁶ Ω m² in the ab plane and 45.0 along c, with a harmonic mean of 24.5.", "The remaining notes are on the crystal's structure and ground state.", "Its cell's c ends 9% longer than in the measured structure from which it began, which is beyond the usual error."]}, "run_times": {"this_property": ["r²SCAN single point with band energies, 8 runs (10 atoms, 512 k-points, spin-polarised): from 14 s (bands at 56 k-points) to 41 s (bands at 320 k-points) on 16 vCPUs (AMD EPYC), summing to 4.1 min.", "BoltzTraP2, band interpolation and Boltzmann transport, 4 runs (10 atoms, 14 bands): from 4 s (56 irreducible k-points) to 6 s (670 irreducible k-points) on 4 vCPUs (AMD EPYC), summing to 18 s.", "Together these used 67 vCPU-minutes."]}}